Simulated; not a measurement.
{"formula": "C4H6ClLiN2", "space_group": "Pca2_1", "property": "effective masses", "method": {"name": "r²SCAN+rVV10 without spin–orbit coupling or phonons, as the bare bands' conductivity masses, averaged over each edge's carriers at 300 K", "program": "The DFT code and BoltzTraP2 26.3.1"}, "notes": ["A carrier's mass is the harmonic mean over directions.", "The distance to the next band is the least at one k-point, among the states within 0.1 eV of the edge.", "A density-of-states mass gives the effective density of states at 300 K, and can lie under the conductivity mass where a band isn't parabolic.", "Values are capped at 50 mₑ. A heavier mass is only rough, and the interpolation's noise can make it far too light.", "Coordinates of k are in the reciprocal axes of the conventional cell.", "The remaining notes are on the crystal's structure and ground state.", "The gap in r²SCAN+rVV10 is typically 20 to 30% too narrow, by our tests."], "caution": "Some of these results are doubtful; see the notes after them.", "structure": {"cell": {"a": 7.314, "b": 12.558, "c": 7.405}, "sites": [["Li", "4a", 0.0927, 0.2463, 0], ["C", "4a", 0.0432, 0.8801, 0.0411], ["C", "4a", 0.0481, 0.9942, 0.0242], ["C", "4a", 0.0826, 0.5476, 0.0289], ["C", "4a", 0.2288, 0.6219, -0.0008], ["N", "4a", 0.0535, 0.0856, 1.0103], ["N", "4a", 0.1517, 0.6804, 0.4777], ["H", "4a", -0.0303, 0.5884, 0.097], ["H", "4a", 0.0009, 0.8435, 0.9137], ["H", "4a", 0.0552, 0.1436, 0.6446], ["H", "4a", 0.0343, 0.5173, 0.8995], ["H", "4a", 0.1321, 0.4806, 0.1101], ["H", "4a", 0.1786, 0.8507, 0.0776], ["Cl", "4a", 0.22, 0.3035, 0.2688]], "relaxed_in": "r²SCAN+rVV10", "starting_structure": "a measured one from the Crystallography Open Database"}, "values": {"electron_mass_mₑ": 4.5, "electron_masses_by_direction_mₑ": {"along c": 2.7, "along a": 4.5, "along b": 15}, "electron_density_of_states_mass_mₑ": 3.6, "effective_density_of_conduction_states_at_300_K_per_cm3": 1.7e+20, "conduction_bottom_at": "zone-boundary point k = (0, 0.5, 0)", "distance_to_the_next_conduction_band_eV": 0.01, "hole_mass_mₑ": 3.0, "hole_masses_by_direction_mₑ": {"along c": 1.0, "along a": "over 50", "along b": "over 50"}, "hole_density_of_states_mass_mₑ": 7.3, "effective_density_of_valence_states_at_300_K_per_cm3": 5e+20, "valence_top_at": "zone-boundary point k = (0, 0.5, 0)", "distance_to_the_next_valence_band_eV": 0.0}, "ground_state": {"method": "r²SCAN+rVV10", "program": "dft", "energy_above_hull_meV_per_atom": 210, "magnetic_order": "none"}, "notes_on_the_results": {"notes": ["Holes, whose edge lies at the zone-boundary point k = (0, 0.5, 0): 1.03 mₑ along c, 140 along a and 160 along b, with a harmonic mean of 3.05. Their density-of-states mass, with all bands and valleys, is 7.33 mₑ. At the edge's own wavevector, the next band lies 0.03 eV lower. Among the states within 0.1 eV of the edge, that vertical distance falls to zero.", "The remaining notes are on the crystal's structure and ground state.", "Its volume ends 8% smaller than in the measured structure from which it began. The calculation leaves out thermal and zero-point expansion."], "on_the_method": {"known_error": "We have no test on bands as narrow as its electrons' and holes', whose masses depend strongly on the functional, and whose real carriers often hop as small polarons."}}, "run_times": {"this_property": ["r²SCAN+rVV10 single point with band energies, 5 runs (56 atoms, 18 k-points): from 21 s (bands at 24 k-points) to 2.2 min (bands at 320 k-points) on 16 vCPUs (AMD EPYC), summing to 7.1 min.", "BoltzTraP2, band interpolation and Boltzmann transport (56 atoms, 12 bands, 374 irreducible k-points): 6 s on 4 vCPUs (AMD EPYC).", "Together these used 1.9 vCPU-hours."]}}